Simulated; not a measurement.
{"formula": "Y12Co5Te", "space_group": "Immm", "property": "magnetic ordering temperature, exchange couplings and magnons", "method": {"name": "r²SCAN linear response, with a classical Monte Carlo", "program": "The DFT code and UppASD 6.0.2"}, "notes": ["The spins are turned slightly, with all the electrons free to relax, and the energy is mapped on E = −Σ J e·e over pairs of unit vectors, so a positive J favours parallel spins.", "The model leaves out anisotropy, which can hold a collinear order against a small gain.", "The Curie–Weiss temperature is much rougher than an ordering temperature, and can have the wrong sign where couplings compete.", "A coupling's neighbours are the number of such pairs that an atom of its first site has, on average.", "An element's sites are numbered as they come in the structure.", "The values leave out spin–orbit coupling.", "The remaining notes are on the crystal's structure and ground state.", "r²SCAN can give a metal moments that are too large, or that the real one lacks, and can choose the wrong order."], "caution": "Some of these results are doubtful; see the notes after them.", "structure": {"cell": {"a": 9.483, "b": 9.558, "c": 9.962}, "sites": [["Y", "8l", 0, 0.1988, 0.2111], ["Y", "8m", 0.3095, 0, 0.3098], ["Y", "8n", 0.2833, 0.1795, 0], ["Co", "2a", 0, 0, 0], ["Co", "4g", 0, 0.3824, 0], ["Co", "4j", 0.5, 0, 0.1084], ["Te", "2c", 0.5, 0.5, 0]], "relaxed_in": "r²SCAN", "starting_structure": "a calculated one from the Alexandria database"}, "values": {"curie_temperature_K": null, "mean_field_temperature_K": null, "curie_weiss_temperature_K": 310, "model_keeps_the_order": false, "magnon_bandwidth_meV": null, "mean_spins_with_what_they_induce_μB": {"Co1": 1.02, "Co2": 0.97, "Co3": 0.69}, "chief_couplings": [{"pair": "Co3–Co3", "distance_Å": 2.16, "neighbours": 1, "spins": "parallel", "J_meV": 52.1}, {"pair": "Co2–Co2", "distance_Å": 2.25, "neighbours": 1, "spins": "parallel", "J_meV": 85.4}, {"pair": "Co1–Co2", "distance_Å": 3.65, "neighbours": 2, "spins": "parallel", "J_meV": 15.8}, {"pair": "Co1–Co2", "distance_Å": 5.9, "neighbours": 2, "spins": "parallel", "J_meV": 10.6}, {"pair": "Co2–Co3", "distance_Å": 4.06, "neighbours": 2, "spins": "opposed", "J_meV": -7.0}, {"pair": "Co1–Co3", "distance_Å": 4.86, "neighbours": 4, "spins": "opposed", "J_meV": -3.3}, {"pair": "Co1–Co1", "distance_Å": 9.56, "neighbours": 2, "spins": "parallel", "J_meV": 7.4}]}, "ground_state": {"method": "r²SCAN", "program": "dft", "energy_above_hull_meV_per_atom": 14, "magnetic_order": "ferrimagnetic", "kind_of_order_is_decided_in_this_method": false}, "notes_on_the_results": {"notes": ["In this calculation it is a metal. The moment on Y1 (0.15 μB) counts as induced, and not as a spin. Induced moments are by Hirshfeld's partitioning. The spins of Co2 and Co3 are given the atoms' own moments, by Hirshfeld's partitioning, since the DFT code's figure for the moment that turns with each is much smaller, or of the other sign. The magnons depend on that choice, and are rough.", "All of one atom's couplings add up to: Co1 +94.2, Co2 +120, Co3 +58.7 meV. In such a sum each counts as positive where it favours this order. The model fades them out between 12 and 24 Å, and each sum is of the faded ones, though the chief couplings are given whole. In the model, parallel spins lie 9.7 meV per spin above this order, with the structure held.", "Cooled in UppASD, the model ends in a spiral or canted state, 0.47 meV per spin below this order. That gain is 1.0% of the cooled state's energy. In that state the Co2–Co3 pairs at 4.06 Å that are opposed in this order have a mean cosine of −0.77, and the Co2–Co3 pairs at 6.16 Å that are opposed in this order have a mean cosine of −0.62.", "In a classical Monte Carlo (UppASD) the cooled state orders at 129 K, against 438 K in mean field. Since that state isn't the collinear order that was calculated, neither of its temperatures is given as a value. Moments this small change their size as they turn, which the model leaves out, so the temperatures may be wrong by a factor of two or more. In a ferrimagnet the Curie–Weiss temperature describes only the susceptibility far above the transition, and says little about the transition itself.", "The response is on a k-mesh of 216 points, with a smearing of 0.1 eV.", "A metal's distant couplings converge slowly. In our test on 142 metals of up to 16 atoms, by the force theorem, a k-mesh 1.5 times as fine, with the couplings faded out by 36 Å, changed the mean-field temperature by a median 1%. It changed those stiffnesses and magnon speeds that we would give as values by a median 3%, and one in ten by over 14%, and it reversed the order's stability against small turns in 9 of the metals.", "The remaining notes are on the crystal's structure and ground state.", "The magnetic order is undecided, since the lowest states are too close to rank with confidence."]}, "run_times": {"this_property": ["r²SCAN single point (18 atoms, 32 k-points, spin-polarised, light settings): 23 s on 4 vCPUs (AMD EPYC).", "r²SCAN single point with exchange couplings (18 atoms, 6×6×6 k-mesh, spin-polarised): 17 min on 16 vCPUs (Intel Xeon).", "UppASD, classical Heisenberg Monte Carlo temperature scan with the model's ground state (5 spins and 1,600 couplings per cell, supercells of some thousands of spins): 16 min on 2 vCPUs (AMD EPYC).", "Together these used 5.1 vCPU-hours."]}}